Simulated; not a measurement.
{"formula": "Fe3CoB4", "space_group": "Pm", "property": "magnetocrystalline anisotropy and orbital moments", "method": {"name": "r²SCAN with spin–orbit coupling, in the projected form, by second variation, summed by tetrahedra, without the spins' canting", "program": "dft", "known_error": "On 20 ferromagnetic metals in our tests, given their measured structures and orders, it had the measured easy direction for 16 and the anisotropy constant within a factor of two for 10, but another order can reverse its sign. r²SCAN has no unique form for spins that can tilt. On 60 random magnets with small cells, in the DFT code but with smearing, older PAW data and coarser k-meshes, the spin–orbit part in its multicollinear form, which we trust less, differed from the projected form's by a median of 21%, and had the other sign for 6."}, "notes": ["In the calculated order, spins are parallel out to 2.83 Å, and opposed in all of the Fe1–Fe2 pairs at 2.92 Å and in none of the Fe1–Fe1 pairs at 2.95 Å. An element's sites are numbered as they come in the structure. The real crystal's pattern can be another.", "The anisotropy is for 0 K, and includes the dipolar energy. We haven't tested the orbital moments against measurements.", "The remaining notes are on the crystal's structure and ground state.", "r²SCAN puts the magnetic metals Cr, Fe and Co too low in energy beside many of their compounds, so one that has been made can seem unstable, most of all where that element is among its competing phases.", "r²SCAN can give a metal moments that are too large, or that the real one lacks, and can choose the wrong order."], "structure": {"cell": {"a": 4.012, "b": 2.949, "c": 5.389, "beta": 90.88}, "sites": [["Fe", "1a", 0, 0, 0], ["Fe", "1a", 0.2509, 0, 0.5112], ["Fe", "1b", 0.4905, 0.5, 0.8672], ["Co", "1b", 0.751, 0.5, 0.3609], ["B", "1a", 0.498, 0, 0.1586], ["B", "1a", 0.7544, 0, 0.6405], ["B", "1b", 0.2572, 0.5, 0.2259], ["B", "1b", 0.9825, 0.5, 0.715]], "relaxed_in": "r²SCAN", "starting_structure": "a calculated one from the Open Quantum Materials Database"}, "values": {"anisotropy_constant_MJ_per_m3": 0.62, "anisotropy_energy_meV_per_magnetic_atom": 0.082, "easy_axis": "b", "hard_axis": "[0.07 0 1]", "direction_is_clear_of_the_k_point_error": true, "orbital_moments_μB": {"spins along b": {"Fe1": 0.031, "Fe2": 0.021, "Fe3": 0.029, "Co": 0.01}, "spins along [1 0 −0.03]": {"Fe1": 0.029, "Fe2": 0.033, "Fe3": 0.033, "Co": 0.002}}}, "ground_state": {"method": "r²SCAN", "program": "dft", "energy_above_hull_meV_per_atom": 30, "magnetic_order": "antiferromagnetic"}, "notes_on_the_results": {"notes": ["Spin–orbit coupling is added to the collinear state by second variation. In r²SCAN the spin moments within atomic spheres are Fe1 ±1.92, Fe2 ±1.95, Fe3 ±2.13, Co ±0.08, B1 ±0.04, B2 ±0.05, B4 ±0.06 μB.", "The easiest direction is b. Spins along [1 0 −0.03] cost 0.082 meV per magnetic atom more, and along [0.07 0 1], the hardest, 0.142. The barrier between the first two is K = 0.62 MJ/m³, to within about 0.02 from the k-points and how they are summed.", "In meV per magnetic atom, the energy along [1 0 −0.03] less that along b is made of +0.070 from spin–orbit coupling in second variation with smearing, +0.005 from removing the smearing and +0.007 from the dipolar fields between the atoms (without a sample's shape). Half the change in each element's spin–orbit energy is Fe +0.009, Co +0.060, B +0.000. That splits what two elements cause together equally between them, and would add up to the first part if second order were exact.", "Orbital moments are means over a site's atoms, projected on orthogonalised (Löwdin) atomic orbitals, in second variation, and positive where parallel to the atom's spin.", "The dipolar part is summed over the spin density of the run without spin–orbit coupling. It leaves out each atom's field on itself, taking an atom to be all the points that lie nearest to it. With touching spheres as the atoms, it would be +0.008 meV per magnetic atom, in place of +0.007.", "In its projected form, r²SCAN sees the spin density only along the direction that is being tested, so a tilt of the spins away from that direction has no exchange field. Symmetry lets the spins cant when they lie along some of these directions. The projected form leaves out the energy of that canting, which can exceed the whole anisotropy, and reverse its sign.", "The finest k-mesh has 2,880 points. The directions' energies are summed on it by tetrahedra, which have no smearing but converge more slowly with the k-mesh. The density, the spin and orbital moments and the elements' shares have a Gaussian smearing of 0.1 eV. The PAW data and the cutoff, of 561 eV, are the defaults of the DFT code."]}, "run_times": {"this_property": ["r²SCAN single point (16 atoms, 360 k-points, spin-polarised): 26 s on 8 vCPUs (Intel Xeon).", "NumPy and SciPy, dipolar sum over the spin density: 4 s on 8 vCPUs (Intel Xeon).", "r²SCAN single point with force-theorem magnetic anisotropy, continued from the converged state (16 atoms, 360 k-points, 2,880-point k-mesh for the non-self-consistent bands, spin-polarised): 8.5 min on 8 vCPUs (Intel Xeon).", "Together these used 72 vCPU-minutes."]}}